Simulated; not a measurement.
{"material": "amorphous SiO₂/largely crystalline HfO₂ with an oxide layer of 50% Ba and 50% Bi", "family": "dipole layers between amorphous silica and largely crystalline hafnia", "design": {"dopant": "Ba", "codopant": "Bi", "share": 50}, "added_cations_1e14_per_cm2": {"Ba": 3.63, "Bi": 3.63}, "method": "Learned potentials made this structure. NEP89 quenched the two films, and PET-MAD relaxed them, and then, with every mass set to 25 u, melted the middle of the stack at 5000 K, held it at 3200 K for 4.5 ps, cooled it to 1400 K in 9 ps and then to 100 K, and relaxed it. r²SCAN at 500 eV (PAW, Γ point, dipole correction) then relaxed it for up to 12 steps, towards 0.12 eV/Å. Atoms tagged 0 stayed where the potentials put them, and those tagged 2 moved as one body. The undoped stacks' and crystalline oxides' values were calculated beforehand in the DFT code, with the same PAW files. A threshold shift is the vacuum step of a blank, which is the same stack with a layer of HfO₂, less this stack's.", "check_against_measurements": "This method missed its check: for six elements, differences between mean shifts were 0.32 V off, where 0.25 was allowed and predicting no change gives 0.44. That supports a large change's direction, and not its size. The other quantities are unchecked. No measured shift was compared for Ba. No measured shift was compared for Bi.", "limits": "There is no silicon channel, gate metal or fixed charge, and the layer was put at the interface by hand. The potentials have no explicit long-range electrostatics. PET-MAD's energies favour large dipoles more than r²SCAN's do, so it probably exaggerates differences between layers. The slab's free faces can set its gap. The melt's height is fixed by an assumed volume for each oxide, which the added thickness mostly repeats.", "note": "This is one small glass. Its step scatters from glass to glass by 0.6 to 1.2 V, depending on the layer, so only the mean of many is a prediction. A state's shares are as the DFT code divides it among the atoms, and another division would give other shares.", "zero_of_the_shifts": "The blank only adds HfO₂ to HfO₂, which should shift nothing, yet its vacuum step lies 0.26 ± 0.05 V from that of the stack with no layer, for an unknown cause. So the zero of these shifts is unsure by about that much, and those from the blank were mostly more negative than the measured ones.", "threshold_shift_of_all_cells_V": {"mean": -1.156, "standard_error": 0.077, "cells": 127, "mean_from_the_stack_with_no_layer": -0.893}, "r2SCAN": {"vacuum_step_hafnia_less_silica_eV": -0.598, "slab_gap_eV": 3.597, "highest_filled_state_shares": {"Si": 0.01, "O": 0.82, "Hf": 0.03, "Ba": 0.01, "Bi": 0.13}, "lowest_empty_state_shares": {"Si": 0.01, "O": 0.44, "Hf": 0.05, "Ba": 0.01, "Bi": 0.5}, "threshold_shift_V": -0.928, "largest_force_left_eV_per_angstrom": 0.081, "dopants": {"Ba": {"effective_coordination_number": 4.94, "oxygen_bond_angstrom": 2.722, "share_of_its_oxygens_on_Si": 0.71, "share_of_its_oxygens_on_Hf": 0.29}, "Bi": {"effective_coordination_number": 4.14, "oxygen_bond_angstrom": 2.221, "share_of_its_oxygens_on_Si": 0.33, "share_of_its_oxygens_on_Hf": 0.67}}, "Si_O_Si_bridges": 43, "oxygens_on_one_Si": 10, "O_O_bonds": 0}, "structure_from_the_learned_potentials": {"cell_angstrom": [10.5, 10.5, 30.0], "elements": "Si Si O O Si O Si O Si Si O O O O O O Si O O Si O O Si O O O O O Si O O O O Si O O Si Si O O Si O Si Si O O Si Si O O O O O O Si O O O O O O O Si O O Si O Si Si O O Si O O O Hf Hf O Hf Hf O Hf Hf O O O O O O Hf O O O O O O O O O Hf Hf O O O Hf Hf O O O Hf O O O O Hf O Hf O O Hf Hf O Hf Hf Hf Hf O O O O O Hf O Hf O O O O O Hf O O O Hf Ba Bi O O Ba O Bi O Ba O Bi Bi Ba O O O O O", "tags": "101011110001111000100001101100000001100111100011101010011100011000010001112212221112122122111221222121121112122221211122121121211122221121211122111111111111111111", "positions_angstrom": [[2.713, 2.254, 13.814], [3.743, 7.962, 6.295], [9.659, 7.968, 11.057], [6.683, 7.696, 8.19], [0.145, 4.136, 14.462], [1.24, 7.679, 9.711], [9.778, 8.759, 12.528], [2.723, 5.629, 9.384], [7.82, 4.75, 7.348], [2.595, 2.684, 7.624], [5.491, 1.182, 6.461], [7.13, 10.16, 14.624], [6.137, 8.38, 12.772], [4.555, 1.349, 10.755], [5.818, 9.567, 10.443], [7.615, 5.301, 8.866], [2.109, 6.927, 8.604], [10.08, 1.79, 8.46], [6.371, 6.884, 10.604], [6.416, 6.373, 9.074], [4.412, 10.348, 8.423], [3.906, 3.559, 7.943], [4.159, 0.345, 6.887], [9.752, 10.344, 12.157], [8.622, 8.236, 13.465], [9.396, 4.462, 7.184], [6.094, 3.009, 12.271], [3.978, 7.688, 11.369], [6.806, 7.455, 6.578], [1.114, 6.364, 7.472], [6.284, 1.548, 8.957], [2.072, 2.208, 9.06], [2.573, 7.153, 5.442], [4.028, 4.717, 9.064], [5.128, 5.672, 8.411], [0.104, 4.105, 9.83], [10.314, 8.469, 9.625], [6.64, 1.864, 7.392], [7.368, 5.939, 6.322], [3.909, 2.072, 14.871], [1.932, 9.837, 13.253], [3.335, 2.825, 12.415], [0.454, 0.284, 11.13], [9.496, 8.738, 6.65], [3.752, 9.564, 5.995], [1.523, 3.654, 6.951], [7.127, 8.698, 14.019], [0.528, 2.619, 9.525], [4.457, 4.082, 10.482], [0.493, 5.216, 5.255], [10.393, 5.074, 13.195], [6.892, 3.44, 7.115], [1.886, 10.188, 11.646], [9.544, 8.254, 8.211], [1.056, 6.641, 5.88], [1.646, 3.424, 14.211], [0.138, 10.037, 9.726], [0.345, 1.862, 10.976], [3.296, 7.754, 7.859], [2.926, 1.389, 6.733], [8.011, 1.134, 6.995], [1.743, 0.897, 13.812], [4.716, 2.79, 11.507], [10.473, 7.84, 5.697], [5.292, 7.533, 5.962], [9.605, 1.288, 6.966], [10.063, 10.273, 6.585], [5.294, 0.408, 9.676], [0.107, 3.94, 6.247], [7.954, 8.522, 6.108], [10.096, 2.412, 5.858], [5.478, 8.171, 11.298], [1.434, 2.362, 17.348], [8.468, 9.368, 20.49], [1.838, 3.987, 22.928], [8.557, 0.486, 24.31], [6.923, 2.357, 19.131], [4.556, 7.492, 22.735], [3.31, 0.488, 24.32], [5.971, 2.238, 23.21], [6.856, 7.699, 15.276], [1.423, 9.251, 19.113], [1.724, 2.159, 19.417], [9.808, 3.99, 22.724], [0.475, 2.236, 21.065], [9.807, 0.489, 22.728], [4.606, 2.242, 24.686], [5.28, 9.215, 21.014], [4.556, 0.492, 22.732], [0.724, 5.738, 23.21], [0.399, 4.061, 19.161], [4.286, 6.225, 15.96], [8.446, 2.079, 20.477], [9.805, 7.49, 22.725], [1.837, 7.49, 22.93], [5.647, 3.928, 19.029], [9.855, 2.241, 24.684], [7.415, 9.239, 24.734], [7.414, 5.734, 24.739], [3.73, 7.491, 17.416], [5.971, 9.238, 23.212], [3.249, 2.258, 20.821], [2.959, 7.909, 19.482], [2.164, 2.239, 24.745], [9.331, 7.505, 20.503], [9.62, 0.42, 20.685], [3.192, 5.709, 20.818], [2.165, 9.239, 24.744], [0.578, 9.319, 21.069], [3.309, 7.488, 24.322], [7.086, 0.488, 22.918], [4.556, 3.996, 22.734], [1.836, 0.488, 22.932], [2.062, 8.885, 17.195], [0.724, 2.238, 23.214], [5.759, 2.273, 21.075], [7.002, 5.702, 19.037], [5.756, 5.733, 21.004], [9.856, 9.235, 24.684], [8.56, 7.485, 24.311], [9.507, 4.02, 20.622], [7.413, 2.236, 24.733], [4.531, 0.598, 20.545], [4.527, 7.349, 20.629], [0.723, 9.238, 23.213], [1.643, 5.743, 19.52], [7.087, 3.988, 22.92], [4.706, 9.131, 16.739], [5.716, 0.736, 18.964], [3.089, 9.281, 14.207], [7.083, 7.486, 22.926], [3.309, 3.988, 24.321], [9.855, 5.736, 24.681], [8.559, 3.986, 24.309], [0.375, 5.7, 21.132], [0.228, 0.48, 18.983], [4.606, 5.739, 24.696], [2.245, 6.066, 17.619], [2.163, 5.739, 24.741], [4.342, 3.97, 20.573], [7.768, 1.778, 17.375], [8.364, 5.698, 20.767], [4.608, 9.241, 24.69], [5.969, 5.736, 23.217], [8.68, 4.439, 11.382], [2.558, 4.142, 16.652], [0.507, 4.763, 15.95], [2.886, 3.912, 19.009], [2.234, 6.084, 12.112], [8.275, 4.032, 18.912], [3.197, 10.41, 16.09], [7.049, 5.346, 17.016], [6.757, 2.024, 14.631], [5.269, 7.007, 18.715], [6.172, 5.751, 15.255], [9.614, 3.129, 17.128], [7.15, 9.396, 17.572], [0.355, 7.449, 19.175], [8.086, 7.348, 18.885], [9.375, 3.147, 14.804], [0.75, 8.623, 13.273], [2.825, 0.276, 19.39]]}, "structure_after_r2SCAN": {"cell_angstrom": [10.5, 10.5, 30.0], "elements": "Si Si O O Si O Si O Si Si O O O O O O Si O O Si O O Si O O O O O Si O O O O Si O O Si Si O O Si O Si Si O O Si Si O O O O O O Si O O O O O O O Si O O Si O Si Si O O Si O O O Hf Hf O Hf Hf O Hf Hf O O O O O O Hf O O O O O O O O O Hf Hf O O O Hf Hf O O O Hf O O O O Hf O Hf O O Hf Hf O Hf Hf Hf Hf O O O O O Hf O Hf O O O O O Hf O O O Hf Ba Bi O O Ba O Bi O Ba O Bi Bi Ba O O O O O", "tags": "101011110001111000100001101100000001100111100011101010011100011000010001112212221112122122111221222121121112122221211122121121211122221121211122111111111111111111", "positions_angstrom": [[2.518, 2.239, 13.72], [3.743, 7.962, 6.295], [9.623, 7.97, 11.035], [6.683, 7.696, 8.19], [-0.081, 4.108, 14.286], [1.229, 7.68, 9.7], [9.689, 8.759, 12.504], [2.715, 5.619, 9.361], [7.82, 4.75, 7.348], [2.595, 2.684, 7.624], [5.491, 1.182, 6.461], [6.957, 10.093, 14.636], [6.01, 8.343, 12.744], [4.512, 1.33, 10.73], [5.813, 9.564, 10.434], [7.615, 5.301, 8.866], [2.109, 6.927, 8.604], [10.08, 1.79, 8.46], [6.326, 6.881, 10.596], [6.416, 6.373, 9.074], [4.412, 10.348, 8.423], [3.906, 3.559, 7.943], [4.159, 0.345, 6.887], [9.685, 10.343, 12.113], [8.508, 8.27, 13.423], [9.396, 4.462, 7.184], [5.992, 2.977, 12.278], [3.9, 7.685, 11.268], [6.806, 7.455, 6.578], [1.114, 6.364, 7.472], [6.284, 1.548, 8.957], [2.072, 2.208, 9.06], [2.573, 7.153, 5.442], [4.028, 4.717, 9.064], [5.128, 5.672, 8.411], [0.096, 4.1, 9.848], [10.302, 8.467, 9.623], [6.64, 1.864, 7.392], [7.368, 5.939, 6.322], [3.661, 2.079, 14.836], [1.828, 9.827, 13.22], [3.22, 2.781, 12.348], [0.409, 0.27, 11.106], [9.496, 8.738, 6.65], [3.752, 9.564, 5.995], [1.523, 3.654, 6.951], [7.0, 8.653, 13.984], [0.53, 2.623, 9.528], [4.432, 4.066, 10.476], [0.493, 5.216, 5.255], [10.25, 5.15, 13.083], [6.892, 3.44, 7.115], [1.83, 10.139, 11.61], [9.544, 8.254, 8.211], [1.056, 6.641, 5.88], [1.44, 3.428, 14.026], [0.104, 10.039, 9.696], [0.329, 1.851, 10.97], [3.296, 7.754, 7.859], [2.926, 1.389, 6.733], [8.011, 1.134, 6.995], [1.552, 0.887, 13.733], [4.626, 2.767, 11.489], [10.473, 7.84, 5.697], [5.292, 7.533, 5.962], [9.605, 1.288, 6.966], [10.063, 10.273, 6.585], [5.288, 0.402, 9.674], [0.107, 3.94, 6.247], [7.954, 8.522, 6.108], [10.096, 2.412, 5.858], [5.402, 8.158, 11.251], [1.023, 2.206, 17.126], [8.029, 9.184, 20.194], [1.355, 3.8, 22.691], [8.074, 0.299, 24.073], [6.499, 2.18, 18.906], [4.073, 7.305, 22.497], [2.828, 0.301, 24.082], [5.489, 2.05, 22.972], [6.71, 7.594, 15.189], [0.989, 9.064, 18.865], [1.289, 1.945, 19.211], [9.325, 3.803, 22.487], [0.026, 2.061, 20.822], [9.324, 0.302, 22.49], [4.124, 2.054, 24.449], [4.846, 9.036, 20.781], [4.074, 0.305, 22.495], [0.241, 5.551, 22.972], [-0.073, 3.89, 18.894], [3.937, 6.215, 15.637], [8.004, 1.895, 20.267], [9.323, 7.302, 22.488], [1.354, 7.303, 22.692], [5.194, 3.736, 18.787], [9.372, 2.054, 24.447], [6.932, 9.052, 24.496], [6.931, 5.547, 24.502], [3.364, 7.371, 17.171], [5.489, 9.051, 22.974], [2.804, 2.067, 20.588], [2.529, 7.777, 19.279], [1.681, 2.051, 24.508], [8.895, 7.309, 20.254], [9.174, 0.232, 20.444], [2.745, 5.535, 20.578], [1.682, 9.052, 24.507], [0.116, 9.132, 20.821], [2.826, 7.301, 24.084], [6.603, 0.301, 22.681], [4.074, 3.808, 22.497], [1.354, 0.301, 22.694], [1.707, 8.778, 16.952], [0.241, 2.051, 22.976], [5.307, 2.092, 20.837], [6.556, 5.515, 18.799], [5.299, 5.538, 20.766], [9.373, 9.047, 24.447], [8.078, 7.298, 24.074], [9.044, 3.844, 20.393], [6.93, 2.049, 24.496], [4.1, 0.414, 20.304], [4.086, 7.172, 20.395], [0.24, 9.05, 22.976], [1.206, 5.577, 19.291], [6.604, 3.801, 22.682], [4.402, 9.031, 16.675], [5.256, 0.591, 18.708], [3.002, 9.33, 14.176], [6.6, 7.299, 22.689], [2.826, 3.801, 24.083], [9.372, 5.548, 24.444], [8.077, 3.798, 24.072], [-0.087, 5.525, 20.879], [-0.194, 0.31, 18.75], [4.123, 5.552, 24.459], [1.926, 5.915, 17.428], [1.68, 5.552, 24.503], [3.905, 3.788, 20.346], [7.44, 1.578, 17.225], [7.9, 5.516, 20.545], [4.125, 9.054, 24.453], [5.486, 5.549, 22.98], [8.564, 4.174, 11.431], [2.265, 3.971, 16.525], [0.209, 4.618, 15.828], [2.426, 3.728, 18.804], [2.078, 6.082, 12.061], [7.836, 3.855, 18.681], [2.947, 10.381, 16.099], [6.579, 5.091, 16.757], [6.488, 1.962, 14.643], [4.84, 6.808, 18.487], [5.848, 5.719, 14.992], [9.305, 3.034, 16.924], [6.864, 9.282, 17.412], [-0.068, 7.267, 18.916], [7.682, 7.122, 18.629], [9.126, 3.121, 14.449], [0.651, 8.62, 13.265], [2.397, 0.094, 19.142]]}, "run_times": ["melt and quench of 2 cells with the learned potential PET-MAD, 64 runs (162 atoms): 2,281 to 5,493 s each on 4 vCPUs (AMD EPYC, Intel Xeon).", "r²SCAN relaxation, 128 runs (162 atoms): 98 to 1,058 s each on 16 vCPUs (AMD EPYC, Intel Xeon).", "HSE06 single point, 4 runs (162 atoms): 398 to 1,083 s each on 16 vCPUs (AMD EPYC, Intel Xeon)."]}